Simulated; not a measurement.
{"material": "P3₂21 SiO₂(01-11) on Pm-3m NiAl(110)", "what": "A dielectric film's permittivity, and the inverse capacitance of its ideal interface, calculated in r²SCAN+rVV10", "check_against_measurements": "The interface capacitance from this method failed its check against measurements, so it is only an ideal, abrupt interface's and shouldn't be taken for a real device's. On six measured capacitors it did worse than guessing, being about 60 m²/F too low for two of amorphous Al₂O₃, for which sapphire stood in, and from 7 too low to 9 too high for the others. The permittivities were far better than guessing, but also missed the bars that were set beforehand: the static one through a few crystals with soft modes, and the electronic one narrowly.", "cell": {"method": "Both lattices are from r²SCAN+rVV10 in VASP, and the electrode is strained to fit the film. This is the pair's smallest fit, whose faces needn't be those that would grow. The learned potential PET-MAD, with D3's dispersion, relaxed 32 placings and chose the endings and how the two lie. r²SCAN+rVV10 in our DFT code then relaxed the stack to 0.01 eV/Å, within any symmetry that it nearly had, and with the electrode's last 3 Å held where that potential left it. The DFT runs have no spin. It wasn't searched for unstable modes, and nothing tests whether the two would react.", "film": {"bulk_lattice_lengths_A": [4.874, 4.874, 5.383], "atoms": 126, "thickness_between_outer_atoms_A": 22.2, "plane_at_the_interface_before_relaxing": "2 O"}, "electrode": {"bulk_lattice_lengths_A": [2.857, 2.857, 2.857], "atoms": 60, "thickness_between_outer_atoms_A": 8.5, "plane_at_the_interface_before_relaxing": "6 Ni and 6 Al", "strain_in_the_plane": "−1.5% and −2.3%"}, "shortest_distance_across": "1.79 Å, from the electrode's Al to the film's O"}, "with_frozen_ions": {"method": "r²SCAN+rVV10, with electrons and then holes drawn in by a charged sheet over the film. The ions are frozen.", "program": "our DFT code", "no_value": "The gate changed the filling of the film's own levels by more than our limit, which is 2% of the added carriers, with both electrons and holes. That says nothing of a real stack's leakage, since this functional's gaps are too narrow and the levels may belong to the film's cut faces."}, "bulk_crystal": {"method": "The dielectric response of the film's bulk crystal in r²SCAN+rVV10, along the film's normal, at 0 K and in a fixed cell", "program": "our DFT code", "known_error": "Against measurements, the electronic value was 5% too high on average (41 crystals). The static one was a median of 5% off (43), but up to 60% too high where a mode is soft, and over three times too high in rutile.", "pressure_at_this_lattice_GPa": -0.2, "static_permittivity": 4.59, "electronic_permittivity": 2.44}, "structure": {"about": "As relaxed above. The first 126 atoms are the film's.", "cell_in_the_plane_A": [[4.874, 0.0], [0.0, 13.681]], "symbols": "O Si O O Si O O Si O O Si O O Si O O Si O O Si O O Si O O Si O O Si O O Si O O Si O O Si O O Si O O Si O O Si O O Si O O Si O O Si O O Si O O Si O O Si O O Si O O Si O O Si O O Si O O Si O O Si O O Si O O Si O O Si O O Si O O Si O O Si O O Si O O Si O O Si O O Si O O Si O O Si O O Si O O Si O Ni Al Ni Al Ni Al Ni Al Ni Al Ni Al Ni Al Ni Al Ni Al Ni Al Ni Al Ni Al Ni Al Ni Al Ni Al Ni Al Ni Al Ni Al Ni Al Ni Al Ni Al Ni Al Ni Al Ni Al Ni Al Ni Al Ni Al Ni Al Ni Al Ni Al", "positions_A": "3.58 1.20 37.99; 1.30 3.10 36.22; 4.16 6.04 37.32; 2.25 4.18 36.88; 2.68 0.51 36.98; 4.67 3.55 36.34; 1.58 1.57 36.19; 3.67 4.82 36.45; 3.43 -0.08 35.59; 3.47 5.23 34.86; 3.50 0.38 34.08; 1.62 3.39 34.28; 4.52 1.65 33.87; 2.52 4.74 33.69; 2.12 0.87 33.40; 1.53 5.92 33.21; 1.08 2.07 33.32; 3.36 4.26 32.42; 0.97 2.59 31.80; 3.50 4.73 30.86; 4.08 0.88 30.82; 4.50 5.99 30.70; 0.11 2.18 30.48; 2.06 5.13 30.28; 4.04 3.43 30.07; 1.06 6.39 30.09; 1.09 1.89 29.23; 0.98 6.72 28.51; 1.08 2.19 27.63; 4.05 5.14 27.47; 2.03 3.46 27.32; 0.10 6.43 27.19; 4.47 2.54 27.12; 1.60 0.87 26.88; 3.51 3.79 26.77; 1.09 6.19 25.93; 3.49 4.02 25.17; 1.11 6.45 24.33; 1.58 2.52 24.16; 4.45 0.86 24.03; 2.54 3.79 23.88; 4.50 6.78 23.80; 1.64 5.11 23.61; 1.04 1.18 23.45; 3.46 3.53 22.59; 1.00 1.39 21.86; 3.52 3.87 21.00; 1.57 6.83 20.87; 4.47 5.15 20.77; 0.24 1.32 20.44; 2.05 4.24 20.45; 4.13 2.58 20.25; 1.05 5.48 20.15; 1.41 1.36 19.31; 0.95 5.71 18.56; 1.29 1.31 17.70; 4.08 4.15 17.29; 2.23 2.37 16.89; 0.12 5.49 17.20; 4.61 1.61 17.38; 4.00 6.76 16.90; 3.83 2.74 16.50; 1.09 5.39 15.92; 1.14 8.05 38.00; 3.73 9.94 36.22; 1.72 12.88 37.32; 4.69 11.02 36.88; 0.24 7.36 36.98; 2.23 10.39 36.33; 4.02 8.41 36.19; 1.24 11.66 36.45; 1.00 6.77 35.59; 1.03 12.07 34.86; 1.07 7.23 34.08; 4.05 10.23 34.27; 2.08 8.49 33.87; 0.08 11.58 33.69; 4.56 7.71 33.40; 3.97 12.76 33.21; 3.51 8.91 33.32; 0.93 11.11 32.41; 3.41 9.42 31.79; 1.07 11.57 30.86; 1.64 7.72 30.82; 2.07 12.83 30.70; 2.54 9.02 30.48; 4.50 11.98 30.28; 1.61 10.27 30.07; 3.51 13.24 30.09; 3.51 8.71 29.23; 3.43 13.56 28.51; 3.51 9.03 27.63; 1.60 11.98 27.53; 4.46 10.30 27.34; 2.52 13.26 27.20; 2.03 9.38 27.11; 4.04 7.71 26.87; 1.07 10.64 26.79; 3.47 12.99 25.93; 1.05 10.92 25.20; 3.49 13.27 24.33; 4.10 9.38 24.14; 2.07 7.71 24.00; 0.15 10.68 23.89; 2.01 13.61 23.79; 4.07 11.96 23.60; 3.55 8.03 23.45; 1.14 10.47 22.63; 3.54 8.25 21.85; 1.21 10.75 21.04; 4.22 13.66 20.35; 2.18 12.02 20.74; 2.57 8.06 20.57; 4.60 11.06 20.49; 1.75 9.43 20.30; 3.60 12.22 19.99; 3.44 7.74 19.26; 3.41 12.04 18.40; 3.44 8.09 17.68; 1.52 10.96 16.83; 4.43 9.34 17.44; 2.53 12.20 17.06; 1.96 8.41 17.13; 1.59 13.50 17.19; 0.87 9.48 16.47; 3.54 12.44 15.81; 1.55 13.63 6.16; 3.99 13.62 6.00; 3.18 1.09 8.16; 2.36 12.49 8.11; 1.52 13.64 10.18; 3.96 13.64 10.19; 3.09 1.11 12.32; 2.36 12.49 12.19; 1.42 13.65 14.05; 3.94 13.64 14.49; 3.18 11.35 6.16; 0.74 11.34 6.00; 4.80 12.49 8.16; 3.99 10.21 8.11; 3.18 11.35 10.16; 0.74 11.36 10.19; 4.76 12.53 12.24; 4.08 10.18 12.19; 3.22 11.30 14.10; 0.79 11.32 14.18; 1.55 6.79 6.16; 3.99 6.78 6.00; 3.18 7.93 8.16; 2.36 5.65 8.11; 1.57 6.78 10.14; 4.02 6.77 10.19; 3.25 7.91 12.18; 2.37 5.65 12.19; 1.61 6.80 14.16; 4.01 6.83 14.34; 4.80 9.07 6.16; 2.36 9.06 6.00; 1.55 10.21 8.16; 0.74 7.93 8.11; 4.83 9.06 10.13; 2.40 9.06 10.17; 1.65 10.18 12.19; 0.79 7.92 12.21; 0.13 9.07 14.31; 2.52 9.05 14.21; 3.18 4.51 6.16; 0.74 4.50 6.00; 4.80 5.65 8.16; 3.99 3.37 8.11; 3.18 4.51 10.13; 0.74 4.50 10.20; 4.82 5.63 12.30; 3.95 3.35 12.16; 3.19 4.47 14.08; 0.72 4.49 14.41; 4.80 2.23 6.16; 2.36 2.22 6.00; 1.55 3.37 8.16; 0.74 1.09 8.11; 4.78 2.24 10.12; 2.34 2.23 10.21; 1.50 3.38 12.32; 0.64 1.14 12.20; 4.55 2.32 14.34; 2.14 2.19 14.39"}, "run_times": ["structure search with the learned potential PET-MAD and D3 (186 atoms): 541 s on 16 vCPUs (AMD EPYC).", "r²SCAN+rVV10 relaxation of the stack in our DFT code (186 atoms): 487 s on 32 vCPUs (AMD EPYC).", "r²SCAN+rVV10 gating of the stack with frozen ions in our DFT code, 2 runs (186 atoms): 518 to 530 s each on 32 vCPUs (AMD EPYC).", "r²SCAN+rVV10 dielectric response of the bulk crystal in our DFT code (9 atoms): 28 s on 16 vCPUs (AMD EPYC)."]}